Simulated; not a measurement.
{"material": "amorphous Al₈₉Si₁₁ oxynitride with 42% N", "family": "amorphous high-κ oxides", "design": {"base": "Al", "second": "Si", "second_percent": 11, "third": null, "third_percent": 0, "fourth": null, "fourth_percent": 0, "nitrogen": 42}, "nominal_atomic_percent": {"Al": 38.95, "N": 23.62, "O": 32.62, "Si": 4.81}, "method": "The learned potential PET-MAD-S 1.6 cooled 6 melts of about 104 atoms (starting temperature 3600 to 4100 K) at 79 to 250 K/ps, with its pressure corrected to DFT's, to 45% of their starting temperature, and then to 300 K in a few ps. r²SCAN+rVV10 then relaxed each glass's atoms and volume at 0 K. Springs kept the hot anions from pairing. So fast a quench leaves more disorder than a real glass has, and the composition may really crystallise or unmix. VASP then calculated the cells in r²SCAN+rVV10 at one k-point, without spin. A cell counts as relaxed if no force is over 0.15 eV/Å. A learned potential proposes how the ions follow a strain or a field, and directions in which it slides are pinned. That can leave one cell's modulus a fifth too high. The moduli are Voigt's averages, an upper bound. Neighbours are counted within 1.32 times the cation's usual distance to its three nearest anions, and their means are over the cations. The mean bond length averages each kind of bond's median. The formation energy is from the elements' crystals and molecules, whose runs had their own cutoff and k-meshes, with no correction. The electrons' responses are plain r²SCAN's. The spectrum is of independent electrons on a finer mesh, with the empty bands raised by HSE06's shift. Tauc's line is fitted where α is 30,000 to 200,000 per cm, and no gap is given where it ends well below the cells' lowest transitions. The index is at 633 nm, from ε∞ in a finite field, with that spectrum's dispersion.", "check_against_measurements": {"summary": "Against measurements on dense films and bulk glasses of oxides and oxynitrides, this method's mean error, and its root-mean-square error in a change, were: density 1% low and 5% (45 cases); Young's modulus 18% low and 21% (29 cases); index 1% high and 3% (34 cases); dielectric constant κ 3% low and 37% (76 cases); Tauc gap 13% low and 23% (31 cases, and 1 with no value). Over amorphous materials of all sorts, they were 1% high and 2% for 50 bond lengths, and 1% high and 13% for 53 coordination numbers. No formation energy or thermal conductivity was compared.", "properties": {"density": {"bar": "met", "least_change_taken_as_resolved": "12%"}, "Young's modulus": {"bar": "missed, with an error in a change of 21% (23% among films), against a bar of 11% and 64% for predicting no change", "least_change_taken_as_resolved": "26%"}, "refractive index": {"bar": "missed, with an error in a change of 4.1% among films, against a bar of 3.5% and 19% for predicting no change", "least_change_taken_as_resolved": "7%"}, "dielectric constant κ": {"bar": "missed, with an error in a change of 37% (45% among films), against a bar of 15% and 90% for predicting no change", "least_change_taken_as_resolved": "57%"}, "Tauc gap": {"bar": "missed, with an error in a change of 23%, against a bar of 9% and 39% for predicting no change", "least_change_taken_as_resolved": "26%"}, "mean bond length": {"bar": "missed, with an error in a change of 2.7% among films, against a bar of 2% and 22% for predicting no change", "least_change_taken_as_resolved": "4%"}, "mean coordination number": {"bar": "missed, with an error in a change of 13% (15% among films), against a bar of 10% and 69% for predicting no change", "least_change_taken_as_resolved": "17%"}}}, "density_g_per_cm3": {"mean": 3.087, "standard_error": 0.021, "cells": 6}, "youngs_modulus_gpa": {"mean": 188.047, "standard_error": 5.142, "cells": 6}, "refractive_index": {"mean": 1.85, "standard_error": 0.008, "cells": 4}, "static_dielectric_constant": {"mean": 9.395, "standard_error": 0.498, "cells": 4}, "tauc_gap_ev": {"mean": 4.478, "standard_error": 0.1, "cells": 4}, "mean_coordination": {"mean": 4.242, "standard_error": 0.034, "cells": 6}, "mean_bond_length_angstrom": {"mean": 1.829, "standard_error": 0.004, "cells": 6}, "formation_energy_ev_per_atom": {"mean": -2.344, "standard_error": 0.01, "cells": 6}, "reuss_lower_bound_on_youngs_modulus_gpa": 178.918, "neighbours": {"Al": {"N": {"number": 1.938, "median_distance_angstrom": 1.881}, "O": {"number": 2.333, "median_distance_angstrom": 1.813}}, "N": {"Al": {"number": 3.204, "median_distance_angstrom": 1.881}, "Si": {"number": 0.544, "median_distance_angstrom": 1.732}}, "O": {"Al": {"number": 2.779, "median_distance_angstrom": 1.813}, "Si": {"number": 0.196, "median_distance_angstrom": 1.644}}, "Si": {"N": {"number": 2.667, "median_distance_angstrom": 1.732}, "O": {"number": 1.333, "median_distance_angstrom": 1.644}}}, "spectrum": {"note": "Near and below the gap it includes the defect states that so fast a quench leaves.", "photon_energy_ev": [3.5, 4.0, 4.5, 5.0, 5.5, 6.0, 6.5, 7.0, 7.5], "epsilon_2": [0.0, 0.02, 0.037, 0.13, 0.284, 0.462, 0.818, 1.14, 1.547]}, "notes_on_the_results": {"remarks": ["1 of the 6 melts showed Bragg peaks at first, and ended amorphous only when cooled again, faster.", "HSE06's highest filled and lowest empty levels at Γ, which may be a defect's, lie 4.00, 4.52, 3.58, 3.95 eV apart in the cells. It puts the six levels on each side of the gap 0.90 eV further apart, on average, than r²SCAN does.", "Tauc's line is fitted to the cells' mean r²SCAN spectrum of independent electrons, raised by that much, where α is 30,000 to 200,000 cm⁻¹. α first reaches 10,000 cm⁻¹ at 4.70 eV and 100,000 cm⁻¹ at 6.30 eV.", "The cells' own indices are 1.832, 1.857, 1.867, 1.842, and those cells' mean density is 3.091 g/cm³."]}, "run_times": ["melt and quench on the learned potential PET-MAD-S 1.6 (with VASP's single points, to correct its pressure), 6 runs (103 to 105 atoms): 6,533 to 9,240 s each on 4 vCPUs (AMD EPYC).", "r²SCAN+rVV10 relaxation in VASP, 6 runs (103 to 105 atoms): 144 to 277 s each on 16 vCPUs (Intel Xeon).", "r²SCAN response to a field in VASP, 4 runs (103 to 105 atoms): 345 to 1,099 s each on 16 vCPUs (AMD EPYC, Intel Xeon).", "r²SCAN+rVV10 force constants in VASP, 4 runs (103 to 105 atoms): 366 to 883 s each on 16 vCPUs (AMD EPYC, Intel Xeon).", "r²SCAN+rVV10 elastic constants in VASP, 6 runs (103 to 105 atoms): 535 to 781 s each on 16 vCPUs (AMD EPYC, Intel Xeon).", "HSE06 levels in VASP, 4 runs (103 to 105 atoms): 96 to 277 s each on 16 vCPUs (AMD EPYC, Intel Xeon).", "r²SCAN optical spectrum in VASP, 4 runs (103 to 105 atoms): 264 to 604 s each on 16 vCPUs (AMD EPYC, Intel Xeon)."]}